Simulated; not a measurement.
{"formula": "Sc4Ni2RuGa", "space_group": "R-3m", "property": "Mössbauer parameters", "of": {"nucleus": "99Ru"}, "method": {"name": "r²SCAN", "program": "dft", "known_error": "In our tests its isomer shifts missed 11 measured ones by 0.06 mm/s on average, of a range of 1.9."}, "notes": ["The parameters are for atoms at rest. Velocities are for the γ ray of 89.4 keV. The coupling is eQVzz, for the excited level's tabulated quadrupole moment Q of +231 mb (Stone, IAEA, INDC(NDS)-0833, 2021).", "The hyperfine field rests on the calculated magnetic order, leaves out its orbital and dipolar parts, which can be as large, and isn't given as a value. In our tests on two oxides, with parallel spins, it was 0.9 and 2.9 times the measured one.", "The isomer shift is against Ru metal, from the density at the nucleus by a straight line that is fitted to the measured shifts of 11 sites. Four of those are complex ions, which we calculated in salts of our own choice. We haven't compared this nucleus's calculated couplings with measured ones.", "The gradients are those of the magnetic state, whose order, uneven filling of the orbitals or slight distortion can give a site a gradient or an asymmetry that the structure's symmetry forbids."], "caution": "The crystal's structure or ground state is in some doubt; see the notes after the results.", "values": {"sites": {"Ru": {"isomer_shift_mm_per_s": 0.09, "quadrupole_coupling_mm_per_s": 0.11, "Vzz_1e21_V_per_m2": 1.38, "asymmetry": 0, "Vzz_axis": "along c (towards a neighbouring Sc)", "contact_hyperfine_field_T": null}}}, "structure": {"cell": {"a": 4.538, "c": 22.385}, "sites": [["Sc", "6c", 0, 0, 0.1207], ["Sc", "6c", 0, 0, 0.372], ["Ni", "6c", 0, 0, 0.2504], ["Ru", "3a", 0, 0, 0], ["Ga", "3b", 0, 0, 0.5]], "relaxed_in": "r²SCAN", "starting_structure": "a calculated one from the Alexandria database"}, "ground_state": {"method": "r²SCAN", "program": "dft", "energy_above_hull_meV_per_atom": 31, "magnetic_order": "ferromagnetic", "kind_of_order_is_decided_in_this_method": false}, "notes_on_the_results": {"notes": ["At Ru the calculation gives a contact hyperfine field of +24.3 T, counted as positive along the crystal's net spin moment.", "By Löwdin's projections, Ru's d orbitals hold 7.64 electrons, and dxy + dx²−y² − (dxz + dyz)/2 − dz² is +0.04, with z along the axis of Vzz. These counts move charge from anions to cations, so they compare only between sites with like neighbours, and to about 0.03 electron. A positive imbalance makes Vzz more positive, but uneven p orbitals, which aren't counted, often outweigh it.", "The remaining notes are on the crystal's structure and ground state.", "The magnetic order is undecided, since the lowest states are too close to rank with confidence. DFT often gives a metal weak moments that the real one lacks, so this one's may not be real."]}, "run_times": {"this_property": ["r²SCAN single point with electric field gradients, 2 runs (8 atoms, spin-polarised): 36 s (1,372 k-points) and 64 s (2,916 k-points) on 16 vCPUs (AMD EPYC).", "r²SCAN single point (8 atoms, 864 k-points, spin-polarised): 32 s on 16 vCPUs (AMD EPYC).", "Together these used 35 vCPU-minutes."]}}